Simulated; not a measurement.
{"formula": "EuYAl6(BO3)8", "space_group": "C2", "property": "relaxed structure and formation energy", "method": {"name": "r²SCAN", "program": "dft", "known_error": "On oxides and halides in our tests, it missed measured formation enthalpies by 0.07 eV per atom and volumes by 1% on average. Its competing phases and elements may have used any of our builds. Put on one zero, their energies agreed within 0.13 meV per atom in nine of ten, but about one magnetic run in fifty ended in another state."}, "notes": ["A learned potential took the relaxation's first steps, and DFT finished it. No distortion of lower symmetry was looked for, except any that an order of spins or orbitals brings, so the crystal may be unstable against one.", "The hull is built from a list of measured and predicted phases of these elements, in the same method. Most of those were relaxed by a learned potential and then loosely by DFT, which in a few left the potential's cell as it was.", "In our tests the cohesive energies of 22 transition metals missed by 0.4 eV per atom on average, and a compound carries its elements' errors in proportion.", "A label such as Al1 counts that element's sites, in the structure's order.", "Our list of phases has no other structure of this formula, so none was compared.", "The relaxed crystal is itself among the listed phases, one from the Materials Project.", "r²SCAN puts Eu's filled 4f levels too high, which narrows the gap of a compound of divalent Eu or closes it, and its volume can be 5% too small. It also binds trivalent Eu too weakly, by about 0.6 eV for each Eu atom beyond its usual error, in our test against measurement.", "Beside the open 4f shell of trivalent Ce, Eu or Yb, the gap in r²SCAN usually opens at the 4f levels, and was 4 to 8 times too narrow in our tests on five oxides.", "r²SCAN can choose the wrong magnetic order, or give one to a crystal that really has none."], "caution": "Some of these results are doubtful; see the notes after them.", "structure": {"cell": {"a": 7.258, "b": 9.258, "c": 11.046, "beta": 102.78}, "sites": [["Eu", "2a", 0, -0.0111, 0], ["Y", "2b", 0, 0.4965, 0.5], ["Al", "2a", 0, 0.5602, 0], ["Al", "2b", 0, 0.0563, 0.5], ["Al", "4c", 0.0563, 0.2225, 0.2773], ["Al", "4c", 0.0552, 0.7222, 0.7755], ["B", "4c", 0.1899, 0.28, 0.9709], ["B", "4c", 0.1921, 0.7777, 0.4721], ["B", "4c", 0.2503, 0.0018, 0.75], ["B", "4c", 0.2475, 0.4432, 0.7477], ["O", "4c", 0.0606, 0.6984, 0.3912], ["O", "4c", 0.0617, 0.2006, 0.8893], ["O", "4c", 0.0859, 0.3768, 0.6857], ["O", "4c", 0.0942, 0.8724, 0.193], ["O", "4c", 0.1018, 0.0759, 0.6758], ["O", "4c", 0.1013, 0.5762, 0.1758], ["O", "4c", 0.1581, 0.2052, 0.4543], ["O", "4c", 0.1557, 0.7116, 0.9551], ["O", "4c", 0.1818, 0.4268, 0.9829], ["O", "4c", 0.1874, 0.9245, 0.4846], ["O", "4c", 0.2503, 0.0921, 0.2493], ["O", "4c", 0.2496, 0.8524, 0.7502]], "relaxed_in": "r²SCAN", "before_relaxation": {"source": "a calculated one from the Materials Project", "space_group": "C2", "cell": {"a": 7.294, "b": 9.362, "c": 11.178, "beta": 103.21}, "sites": [["Eu", "2a", 0, 0, 0], ["Y", "2b", 0, 0.5008, 0.5], ["Al", "2a", 0, 0.5575, 0], ["Al", "2b", 0, 0.0567, 0.5], ["Al", "4c", 0.0558, 0.2234, 0.2785], ["Al", "4c", 0.0559, 0.7225, 0.7774], ["B", "4c", 0.1917, 0.2801, 0.9706], ["B", "4c", 0.1924, 0.7795, 0.4713], ["B", "4c", 0.2498, 0.001, 0.7498], ["B", "4c", 0.2498, 0.4429, 0.7487], ["O", "4c", 0.0607, 0.7011, 0.3898], ["O", "4c", 0.0622, 0.2051, 0.8864], ["O", "4c", 0.0882, 0.3766, 0.685], ["O", "4c", 0.092, 0.8729, 0.1907], ["O", "4c", 0.1014, 0.0753, 0.6753], ["O", "4c", 0.1014, 0.5752, 0.1758], ["O", "4c", 0.1589, 0.2053, 0.4546], ["O", "4c", 0.1596, 0.7059, 0.9549], ["O", "4c", 0.1834, 0.4252, 0.9857], ["O", "4c", 0.1888, 0.9254, 0.4857], ["O", "4c", 0.2496, 0.0918, 0.2499], ["O", "4c", 0.2498, 0.8523, 0.7498]]}}, "values": {"formation_energy_eV_per_atom": -3.035, "energy_above_hull_meV_per_atom": 0, "cohesive_energy_eV_per_atom": 6.67, "band_gap_eV": 0.44, "density_g_per_cm3": 4.01, "volume_Å3_per_atom": 9.05, "magnetic_order": "ferromagnetic", "kind_of_order_is_decided_in_this_method": false, "net_moment_μB_per_formula_unit": 6.0, "dimensions_of_bonding": 3, "is_polar": true, "nearest_neighbours_Å": {"B–O": 1.36, "Al–O": 1.84, "Y–O": 2.29, "Eu–O": 2.35}, "neighbours": {"Eu": "8 O (4 at 2.35, 2 at 2.40 and 2 at 2.89 Å) [2 more O at 3.10 Å]", "Y": "6 O (2 at 2.29, 2 at 2.32 and 2 at 2.33 Å) [distorted YO₆ trigonal prism; 6 more O at 3.02 to 3.10 Å]", "Al1, Al2, Al3 and Al4": "6 O at 1.84 to 1.96 Å [AlO₆ octahedron, angles 77 to 98°]", "B1, B2, B3 and B4": "3 O at 1.36 to 1.39 Å", "O1, O3 and O10": "1 B at 1.37 Å, 1 Al at 1.86 Å (B–O–Al 133 to 134°) and 1 Y at 2.29 to 2.33 Å", "O2, O4 and O9": "1 B at 1.36 to 1.37 Å, 1 Al at 1.84 to 1.86 Å (B–O–Al 134 to 138°) and 1 Eu at 2.35 to 2.40 Å", "O5, O6, O7, O11 and O12": "1 B at 1.38 Å and 2 Al at 1.92 to 1.94 Å", "O8": "1 B at 1.39 Å, 2 Al at 1.93 and 1.96 Å and 1 Eu at 2.89 Å"}, "shortest_distances_of_other_pairs_Å": {"Eu–B": 2.93, "Al–Al": 3.0, "Eu–Al": 3.58, "Y–Al": 3.62}, "lowest_mixture_of_other_formulas": [{"formula": "EuAl3(BO3)4", "space_group": "C2", "share_of_atoms": 0.5, "formation_energy_eV_per_atom": -2.988, "structure_is_from": "the Materials Project"}, {"formula": "YAl3(BO3)4", "space_group": "R32", "share_of_atoms": 0.5, "formation_energy_eV_per_atom": -3.082, "structure_is_from": "the Materials Project"}], "energy_above_that_mixture_meV_per_atom": 0}, "notes_on_the_results": {"notes": ["Through its 8 O, Eu shares edges with 3 Al and 2 B, and corners with 4 Al and 4 B. Through its 6 O, Y shares corners with 6 Al and 6 B. Through its 6 O, each Al shares edges with 0 to 1 Eu and 2 Al, and corners with 0 to 2 Eu, 0 to 2 Y and 6 B. Through its 3 O, each B shares an edge with 0 to 1 Eu, and corners with 0 to 1 Eu, 0 to 2 Y and 4 to 6 Al.", "The formation energy is relative to distorted bcc Eu (antiferromagnetic in r²SCAN), hcp Y (ferromagnetic in r²SCAN, unlike the real metal; the moments lower that metal by about 40 meV per Y atom), fcc Al, α-rhombohedral B and O₂ molecules.", "Its Eu has a moment of about 6 μB, which marks it as trivalent, or nearly so. The real trivalent ion has no moment in its ground state, since its orbital moment, which is left out here, cancels its spin. r²SCAN also puts its one empty majority-spin 4f level at or just above the Fermi level, which closes any real gap or makes it far too narrow.", "The magnetic order is undecided, since the lowest states are too close to rank with confidence.", "Whether the band gap is direct is left open, since the calculated cell is nearly 2 copies of a smaller one, whose bands it folds together."]}, "run_times": {"relaxation_and_ground_state": ["The learned potential PET-OMat, first guess at the structure, which DFT may not use (40 atoms): 11 s on 4 vCPUs (AMD EPYC).", "r²SCAN single point, 13 runs (spin-polarised): from 14 s (40 atoms, 60 k-points, light settings) to 3.1 min (80 atoms, 60 k-points) on 16 vCPUs, summing to 14 min.", "r²SCAN relaxation (40 atoms, 48 k-points, spin-polarised, 6 steps): 68 s on 16 vCPUs (Intel Xeon).", "r²SCAN single point with band energies, 2 runs (40 atoms, 120 k-points, spin-polarised): 97 s (bands at 38 k-points) and 2.8 min (bands at 118 k-points) on 16 vCPUs (Intel Xeon).", "Together these used 5.1 vCPU-hours."]}}